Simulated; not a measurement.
{"formula": "Ce3Sn5", "space_group": "Cmcm", "property": "magnetic ground state among collinear orders", "method": {"name": "r²SCAN", "program": "dft", "known_error": "On compounds of Ce, Yb and the actinides in our tests, it told rightly whether a magnet has a net moment or is an antiferromagnet in 29 of 41, and gave moments to 30 of 43 that have no magnetic order."}, "notes": ["The moments are spins alone, and a site's is that within a sphere whose radius is about 0.4 of its atom's shortest bond.", "A label such as Ce1 counts that element's sites, in the structure's order.", "The values with spin–orbit coupling rest on a further run, with no atom moved and the spins started along c. All the others leave it out. A small change in Ce's spin doesn't show that the coupling matters little.", "The polarisation is averaged over about 0.1 eV.", "r²SCAN leaves the 4f electron of trivalent Ce at the Fermi level, which can make an insulator a metal. A partly filled 4f shell has several states in r²SCAN, and a calculation can end in one that is up to 0.1 eV per atom above the lowest.", "r²SCAN can give a metal moments that are too large, or that the real one lacks, and can choose the wrong order.", "The moment on Ce is the spin alone, without the orbital moment, which opposes the spin and is usually larger."], "caution": "Some of these results are doubtful; see the notes after them.", "values": {"magnetic_order": "ferromagnetic", "kind_of_order_is_decided_in_this_method": false, "net_moment_μB_per_formula_unit": 3.44, "magnetisation_T": 0.18, "site_moments_μB": {"Ce1": 1.0, "Ce2": 1.05}, "spin_polarisation_at_fermi_level_percent": 29, "with_spin_orbit": {"sizes_of_spin_moments_μB": {"Ce": 1.01}, "net_spin_moment_μB_per_formula_unit": 3.39}, "without_it_on_the_same_k_points": {"sizes_of_spin_moments_μB": {"Ce": 1.03}, "net_spin_moment_μB_per_formula_unit": 3.45}, "list_of_orders": [{"order": "spins opposed in half of the Ce2–Ce2 pairs at 4.18 Å, 1/4 of the Ce1–Ce2 pairs at 4.21 Å and half of the Ce2–Ce2 pairs at 5.30 Å", "energy_meV_per_magnetic_atom": -30}, {"order": "spins opposed in none of the Ce2–Ce2 pairs at 4.18 Å, half of the Ce1–Ce2 pairs at 4.21 Å and all of the Ce2–Ce2 pairs at 5.30 Å", "energy_meV_per_magnetic_atom": -29}, {"order": "spins opposed in half of the Ce2–Ce2 pairs at 4.18 Å, 3/4 of the Ce1–Ce2 pairs at 4.21 Å and half of the Ce2–Ce2 pairs at 5.30 Å", "energy_meV_per_magnetic_atom": -29}, {"order": "spins opposed in all of the Ce2–Ce2 pairs at 4.18 Å, half of the Ce1–Ce2 pairs at 4.21 Å and all of the Ce2–Ce2 pairs at 5.30 Å", "energy_meV_per_magnetic_atom": -27}, {"order": "parallel spins", "energy_meV_per_magnetic_atom": 0}]}, "structure": {"cell": {"a": 10.355, "b": 8.305, "c": 10.537}, "sites": [["Ce", "4c", 0, 0.1357, 0.25], ["Ce", "8e", 0.2971, 0, 0], ["Sn", "4c", 0, 0.5249, 0.25], ["Sn", "8f", 0, 0.1821, 0.5476], ["Sn", "8g", 0.21, 0.7833, 0.25]], "relaxed_in": "r²SCAN", "starting_structure": "a calculated one from the Materials Project"}, "ground_state": {"method": "r²SCAN", "program": "dft", "energy_above_hull_meV_per_atom": 6}, "notes_on_the_results": {"notes": ["By their coarse meshes of k-points, the list's energies can be several meV off.", "The magnetic order is undecided, since the lowest states are too close to rank with confidence. One of them has a net moment of 1.2 μB per formula unit, and the values are for another.", "This is the lowest state found from 23 collinear starts. The list's distances and energies, per Ce, are from rougher runs with fewer k-points, on the structure to which parallel spins first relaxed. With the two compared states relaxed and with the full k-points, the best other state (spins opposed in all of the Ce2–Ce2 pairs at 4.18 Å, half of Ce1–Ce2 at 4.21 Å and none of Ce2–Ce2 at 5.30 Å) lies 0.7 meV per Ce higher. The list leaves out further states, from −27 up.", "Parallel spins gain 9.6 meV per Ce by a distortion that changes the crystal's symmetry, to which an opposed order led, and the comparison allows for that. Much of that gain may come from another filling of the f orbitals, and not from the atoms' moves.", "The list's differences are far larger than the final runs', so its states probably have other fillings of the orbitals, and those differences aren't couplings of the spins."]}}